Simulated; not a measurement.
{"formula": "Ba4MnGa2S6F4", "space_group": "Cmce", "property": "surface energy and band edges", "of": {"face": "(3 1 0)", "termination": "S, with Ga at 0.73 Å, half a plane of Ba4S2F4 at 1.25 Å, S at 1.96 Å, S at 2.20 Å, Mn at 2.30 Å and S at 2.63 Å beneath it as cut"}, "method": {"name": "r²SCAN on a slab", "program": "dft"}, "notes": ["The cut isn't flat, but goes round some atoms.", "The cut breaks 11.8 Ba–S (3.24 to 3.74 Å), 4.7 Ba–F (2.65 to 2.70 Å), 1.2 Ga–S (2.31 Å) and 1.2 Mn–S (2.61 Å) bonds per nm², for the two new faces together.", "The slab is bare and stoichiometric. A learned potential (PET-OMat) chose its cut and starting positions, from which r²SCAN relaxed it, with its middle held.", "The remaining notes are on the crystal's structure and ground state.", "r²SCAN can choose the wrong magnetic order, or give one to a crystal that really has none."], "caution": "Some of these results are doubtful; see the notes after them.", "structure": {"cell": {"a": 18.794, "b": 6.157, "c": 12.826}, "sites": [["Ba", "16g", 0.1724, 0.2341, 0.3744], ["Mn", "4a", 0, 0, 0], ["Ga", "8f", 0, 0.1438, 0.6737], ["S", "8f", 0, 0.2305, 0.3431], ["S", "16g", 0.1, 0.2235, 0.1029], ["F", "8d", 0.2475, 0, 0], ["F", "8e", 0.25, 0.4827, 0.25]], "relaxed_in": "r²SCAN", "starting_structure": "a measured one from the Crystallography Open Database", "slab": {"atoms": 204, "thickness_A": 26.3, "surface_cell": {"a": 12.83, "b": 13.18, "gamma": 90.0}}}, "values": {"surface_energy_J_per_m2": null, "ionisation_energy_eV": null, "electron_affinity_eV": null}, "ground_state": {"method": "r²SCAN", "program": "dft", "energy_above_hull_meV_per_atom": 0, "magnetic_order": "antiferromagnetic"}, "notes_on_the_results": {"notes": ["More than 3.5 Å below the face, neighbouring atoms move 1.0 Å against each other as the slab relaxes, so it may no longer be a piece of this crystal. So its figures are unreliable, and none is given as a value.", "The remaining notes are on the crystal's structure and ground state.", "Without a U, the gap in r²SCAN of a compound with moments on an open d shell can be several times too narrow."], "on_the_method": {"known_error": "None applies, since it gives no value."}}, "run_times": {"this_property": ["The learned potential PET-OMat, first guess at the structure, which DFT may not use (68 atoms): 10 s on 4 vCPUs (AMD EPYC).", "The learned potential PET-OMat, screening and relaxations of candidate slabs, 5 runs: from 12 s (at most 96 atoms) to 5.4 min (at most 200 atoms, 7 faces) on 16 vCPUs (AMD EPYC), summing to 12 min.", "r²SCAN single point, 15 runs (spin-polarised): from 28 s (68 atoms, 2 k-points, cell with vacuum) to 15 min (204 atoms, 4 k-points, cell with vacuum) on 16 vCPUs (AMD EPYC), summing to 77 min.", "r²SCAN single point, 5 runs (spin-polarised): from 5.0 min (68 atoms, 180 k-points) to 50 min (204 atoms, 25 k-points, cell with vacuum) on 32 vCPUs, summing to 2.5 h.", "r²SCAN relaxation in a fixed cell, 5 runs (spin-polarised, cell with vacuum): from 96 s (68 atoms, 4 k-points, 6 steps) to 8.5 min (136 atoms, 4 k-points, 8 steps) on 16 vCPUs (AMD EPYC), summing to 22 min.", "r²SCAN relaxation in a fixed cell (204 atoms, 4 k-points, spin-polarised, cell with vacuum, 8 steps): 9.4 min on 32 vCPUs (AMD EPYC).", "r²SCAN single point with band energies, 4 runs (spin-polarised): from 28 s (68 atoms, 6 k-points, bands at 1 k-point) to 31 min (204 atoms, 4 k-points, bands at 14 k-points, cell with vacuum) on 16 vCPUs (AMD EPYC), summing to 72 min.", "HSE06 single point with band energies (68 atoms, 4 k-points, bands at 2 k-points, spin-polarised): 2.4 min on 32 vCPUs (AMD EPYC).", "HSE06 single point, 2 runs (spin-polarised, cell with vacuum): 2.8 min (68 atoms, 2 k-points) and 5.3 min (136 atoms, 1 k-point) on 16 vCPUs (AMD EPYC).", "Together these used 138 vCPU-hours.", "These runs were for 6 cuts of its faces together."]}}